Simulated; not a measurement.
{"formula": "La2Ir3AgGe4", "space_group": "P-4m2", "property": "optical response and colour of a metal", "method": {"name": "r²SCAN", "program": "dft", "known_error": "In our tests on 21 metals, its reflectance near 633 nm missed the measured one by 4 percentage points in the median, but by 19 to 28 in copper, TiN and AuAl₂, and in an earlier test by 38 in VN."}, "notes": ["The spectrum is that of independent particles, without local fields or spin–orbit coupling. The free electrons' damping isn't calculated, but taken as 0.1 eV. The transitions between bands are smeared by 0.1 eV, and their lifetimes, which would smooth peaks and dips, are left out.", "A reflectance is a flat surface's at normal incidence, and the colour is that of its mirror reflection in daylight. They and ε are means over polarisations. The film is free-standing and has that mean ε, and the sunlight is AM1.5G. The sphere is far smaller than the wavelength, and a value for a range is a mean over photon energy.", "r²SCAN misplaces the f levels of La, so the transitions from or to them are unreliable.", "The lowest plasmon is taken as the first energy at which ε₁ rises through zero with an ε₂ under 2, or under 5 if that zero is sharp. The strongest peak of energy loss can lie far higher. Over 8 eV ε₁ often grazes zero, so the plasmon can be many eV wide, and another zero could have counted. Its energy hasn't been tested against measurement."], "values": {"unscreened_plasma_energy_of_free_electrons_eV": 3.87, "least_unscreened_plasma_energy_over_polarisations_eV": 1.94, "polarisation_of_plasmon_and_onset": "across c", "lowest_plasmon_eV": 15.4, "interband_onset_eV": null, "reflectance_percent": {"450 nm": 39, "550 nm": 45, "633 nm": 51, "650 nm": 52}, "permittivity_at_633_nm": {"ε1": -3.4, "ε2": 11}, "interband_ε2": {"0.5 eV": 67, "0.75 eV": 65, "1 eV": 40, "1.25 eV": 30, "1.5 eV": 19, "2 eV": 11, "3 eV": 10, "5 eV": 9.1}, "plasmonic_quality_−ε1/ε2_at_633_nm": 0.3, "colour_CIELAB": {"L*": 73, "a*": 4, "b*": 7, "C*": 8}, "sunlight_absorbed_by_an_opaque_piece_percent": 42, "daylight_through_a_10_nm_film_percent": 40, "width_of_hyperbolic_range_eV": 0.0, "absorption_of_a_small_sphere_in_water_um2_per_um3": {"400 to 700 nm": 22, "700 to 1350 nm": 5.9}, "mean_interband_ε2_from_800_to_2500_nm": 44}, "structure": {"cell": {"a": 4.372, "c": 10.099}, "sites": [["La", "2g", 0, 0.5, 0.2603], ["Ir", "1a", 0, 0, 0], ["Ir", "2g", 0, 0.5, 0.6214], ["Ag", "1b", 0.5, 0.5, 0], ["Ge", "1c", 0.5, 0.5, 0.5], ["Ge", "1d", 0, 0, 0.5], ["Ge", "2g", 0, 0.5, 0.863]], "relaxed_in": "r²SCAN", "starting_structure": "a calculated one from the Alexandria database"}, "ground_state": {"method": "r²SCAN", "program": "dft", "energy_above_hull_meV_per_atom": 61, "magnetic_order": "none"}, "notes_on_the_results": {"notes": ["The free electrons' plasma energy is 3.87 eV (4.5 across c and 1.9 along c). The plasmon is given for light polarised across c, where the crystal conducts best. That polarisation's ε₁ first rises through zero at 2.30 eV, but with an ε₂ of 9.6 that is too damped to count as a plasmon. The lowest zero that is sharp, or has little loss, is the plasmon at 15.40 eV.", "For light polarised across c, the ε₂ of the transitions between bands is already over 1 at 0.3 eV, the lowest energy that is looked at, so no onset is given. A clear window, in which it stays under 1 just above the plasmon, is looked for only where the plasmon lies under 5 eV.", "At 633 nm, by axis, ε is −1.9 + 10i across c and −6.3 + 14i along c. Depending on the polarisation, it reflects 47% across c and 59% along c, a contrast of 12 points.", "The absorption of a small sphere of it in water has no strong, clear peak between 0.5 and 5 eV, but rises to 49 μm² per μm³ by 5 eV. The sphere's plasmon needs ε₁ near −3.5 and a small ε₂.", "From 6.29 eV to 6.90 eV, ε₁ is negative for one polarisation and positive for another, and that is the widest of several such stretches. But to count as hyperbolic it has to be larger in size than ε₂ in both, and no such range is 0.05 eV wide. Within that stretch it comes nearest at 6.48 eV, where ε is 0.65 + 8.1i across c and −1.4 + 8.2i along c."]}, "run_times": {"this_property": ["r²SCAN single point with independent-particle optics (10 atoms, 294 k-points, 147-point k-mesh for the optics, 173 bands, k·p interpolation between the k-points): 97 s on 4 vCPUs (AMD EPYC)."]}}